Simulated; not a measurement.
{"formula": "In3PO4", "space_group": "P6_3", "property": "point defect", "of": {"defect": "interstitial Li"}, "method": {"name": "r²SCAN supercell at one k-point, searched from several starting structures in PBEsol, corrected for its size, and set against HSE06's band edges", "program": "VASP 6.6.1, with our DFT code for the band edges and the permittivity, and pydefect 0.10.1 for the correction"}, "notes": ["Charges from +1 to −1 were calculated, in a supercell of 48 atoms whose images lie 9.6 Å apart. There, at one mean-value k-point, away from Γ, VASP relaxed seven defect structures with PBEsol, and then, with r²SCAN, the best at each charge that the defect held. A relaxation stops, often at its first step in the second functional, once it is predicted to gain under 4 meV more in the first or 8 meV in the second, and that gain is counted. One that runs out of steps may have up to 50 meV left. The size correction (after Kumagai and Oba) uses a static permittivity of 19.4 to 19.8 by axis.", "Only its likeliest places were calculated, so a lower one may have been missed. Only the nearest neighbours are listed, so longer bonds may be left out.", "The remaining notes are on the crystal's structure and ground state.", "The gap of an oxide of Zn, Cd, In or tetravalent Sn in r²SCAN is often half the real one."], "caution": "Some of these results are doubtful; see the notes after them.", "structure": {"cell": {"a": 8.324, "c": 4.835}, "sites": [["In", "6c", 0.0871, 0.351, 0], ["P", "2b", "1/3", "2/3", 0.5107], ["O", "2b", "1/3", "2/3", 0.1896], ["O", "6c", 0.1319, 0.5513, 0.6177]], "relaxed_in": "r²SCAN", "starting_structure": "a calculated one, made by putting other elements into a structure from the Materials Project or the Crystallography Open Database and relaxing it with the learned potential PET-OMat"}, "values": {"host_band_gap_eV": 1.18, "stable_charges": [1, 0], "transition_levels": [{"charges": "+1/0", "above_valence_band_eV": 1.17, "below_conduction_band_eV": 0.02, "kind": "shallow donor"}], "formation_energy_with_fermi_level_at_valence_band_top_eV": {"+1": 0.94, "0": 2.11}, "formation_energy_with_fermi_level_in_mid_gap_eV": 1.53, "growth_for_these_energies": {"favours_the_defect": "most", "chemical_potentials_from_elements_at_0_K_eV": {"Li": -2.37}, "in_equilibrium_with": ["the phases into which the crystal would decompose, in its place", "elemental In", "solid In₃(PO₄)₂ from the Materials Project", "solid Li₃PO₄ from the Materials Project"]}}, "ground_state": {"method": "r²SCAN", "program": "our DFT code", "energy_above_hull_meV_per_atom": 51, "magnetic_order": "none"}, "notes_on_the_results": {"notes": ["Aligned by the mean electrostatic potential, HSE06's valence-band top lies 0.13 eV below r²SCAN's, and its conduction-band bottom 0.12 eV above r²SCAN's, whose gap is 0.93 eV with the supercell's settings. Unless it is said below, a deep level stays put while those edges move, so its depth changes by that edge's shift.", "The level (+1/0) is shallow: no deeper state of its electron was found by a search that began in PBEsol, and a hydrogen-like model with a calculated band mass of 0.46 free-electron masses binds it by roughly 0.017 eV.", "At a charge of +1, it has 6 In at 2.96 to 3.00 Å.", "These energies put the crystal 51 meV per atom above its competing phases of other formulas, so it is taken as level with them, which narrows the chemical potentials' range or fixes them. From its element at 0 K, whatever else that would form, it costs 2.37 eV less.", "With the Fermi level at the valence-band top, the formation energy is 3.37 eV at a charge of −1. By these runs that charge is never stable, and in a larger cell the defect may not keep it.", "O₂ is taken as no richer than at 1000 K and 1 bar, and all else is at 0 K. No growth is in equilibrium with so unstable a crystal. Its own atoms' chemical potentials are on average 0.05 eV higher than those that are used, and one element's may be many times that, which would shift the formation energies, but not the levels."], "on_the_method": {"known_error": "This sort of defect wasn't checked systematically, but donors' levels deeper than 0.1 eV were 0.4 eV from measured ones on average, and anion vacancies' 0.6 eV; formation energies were 0.5 eV off for Schottky and Frenkel pairs, nearly all in halides, and a like calculation of neutral oxygen vacancies was 0.8 eV off."}}, "run_times": {"this_property": ["Our DFT code, r²SCAN single point (16 atoms, 45 k-points): 10 s on 4 vCPUs (Intel Xeon).", "Our DFT code, HSE06 single point with band energies (16 atoms, 96 k-points, bands at 4 k-points): 3.0 min on 16 vCPUs (AMD EPYC).", "Our DFT code, r²SCAN single point with band energies (16 atoms, 96 k-points, bands at 4 k-points): 21 s on 4 vCPUs (AMD EPYC).", "Our DFT code, r²SCAN DFPT Γ-point phonons, permittivity and Born charges with their ground state (16 atoms, 96 k-points, further k-points of its own for the field's response): 85 s on 16 vCPUs (AMD EPYC).", "pydefect, finite-size charge corrections, 7 runs: 2 to 4 s each on 4 vCPUs, summing to 18 s.", "Its runs, timed or not, include those on the perfect crystal, and any on an element, but not those behind its hull of competing phases."]}}